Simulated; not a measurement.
{"fragment": "CH3N(CH3)CHC(CH3)(O)O", "formula": "C5H10NO2", "face": "Cu(111)", "about": "Part of a network of reactions for the thermal atomic layer deposition of Cu on itself. The slab was cut from the crystal at rev-vdW-DF2's lattice (a = 3.608 Å), and is 6.2 Å thick, with its lowest 50% of atoms held. In rev-vdW-DF2's tests of this slab with Cl, CO and an adatom, a finer k-mesh than the energies' moved an energy of adsorption by up to 0.02 eV (1.4%), a wider cell (where the site was the same) by 0.03 eV (2.2%), and more held layers by 0.04 eV (3.0%), where the percentages are of those energies' mean size.", "method": "Plane-wave PAW DFT. rev-vdW-DF2 made the structures and vibrations, from starts that learned potentials proposed, and r²SCAN+rVV10, optB88-vdW and RPBE are single points on those structures. optB88-vdW is close kin to rev-vdW-DF2, so their agreement shows little, and RPBE has no dispersion, so it binds large fragments too weakly. A star marks what is adsorbed. Each fragment is alone in its cell on a clean face, where a film that grows is crowded and rough. Energies are electronic, with no zero-point energy unless they say so. The slab is Cu64, with its lowest 32 atoms held, in a cell of 0.90 nm² by 25 Å, with a dipole correction. Its k-mesh is 2×2 shifted for structures and 4×4 shifted for energies, which are extrapolated from a Gaussian smearing of 0.2 eV. Each energy had a search for lower electronic states. rev-vdW-DF2's also tested for a magnet, and the other methods have spin only where it found one. Free molecules and solids were relaxed in rev-vdW-DF2 too, in cells and meshes of their own, and each method has one cutoff for them and the slab. Atoms count as bonded within 1.22 times the sum of their covalent radii plus 0.1 Å, and hollows of different stacking aren't told apart. Wavenumbers are with the slab held still, so by the reduced mass the stretch of a bond to one of its atoms is too low, by up to about half where that atom is much the lighter.", "search": "The learned potential PET-MAD relaxed 112 starts, which were made by docking it at random sites. It then tried 96 changes to the lowest. Another learned potential relaxed 144 more starts. DFT relaxed 5 of the proposed structures.", "known_errors": ["Against 9 binding energies of H, O and small molecules on Ru, Rh and Ir, derived from measurements, the mean absolute error was 0.33 eV (29% of the mean size) in rev-vdW-DF2, 0.49 (43%) in r²SCAN+rVV10, 0.33 (29%) in optB88-vdW and 0.29 (25%) in RPBE. In rev-vdW-DF2, all of them were too strong. RPBE's error is mostly that of NH₃ and two alkanes, which it binds too weakly or not at all. In rev-vdW-DF2, 7 differences between them of over 0.2 eV (0.61 on average) were 25% off, and 100% had the right sign. So rev-vdW-DF2 missed our pass mark (0.2 eV and 25%, with differences under 50% off and 85% right in sign). Trends between faces are barely tested. No measured case had a halogen, a precursor or a large ligand, or was on Mo or a compound.", "A random 75 early fragments were searched again, about three times as hard and from another seed. In rev-vdW-DF2 that found a state over 0.1 eV lower (3% of a mean formation energy) in 6 of them, by at most 0.8 eV. The larger ones among them had had about 50 to 65 starts on PET-MAD, where later ones have 112."], "first_starts_that_became_something_else_on_PET-MAD": {"CH3N(CH3)CHC(CH3)O* + O*": 15, "cyclo[C(CH3)(O)CH(N(CH3)2)O]*": 7, "CH3N(CH3)CH(O)C(CH3)O*": 2, "CH3N(CH3)CHOC(CH3)O*": 1}, "formation_energy_eV": {"reaction": "5 CH4(g) + NH3(g) + 2 H2O(g) → CH3N(CH3)CHC(CH3)(O)O* + 8.5 H2(g)", "rev-vdW-DF2": 5.71, "r²SCAN+rVV10": 6.01, "optB88-vdW": 5.47, "RPBE": 8.49, "range": "3.02 eV, 47% of their mean size (0.54 eV without RPBE)", "signs": "agree"}, "in_rev-vdW-DF2": {"bonded": "O to 2 Cu (×2)", "bonds_to_the_slab_Å": {"O17–Cu(s)": [2.0, 2.11], "O18–Cu(s)": [2.01, 2.09]}, "own_bonds_Å": {"C1–N5": 1.46, "N5–C6": 1.46, "N5–C10": 1.31, "C10–C12": 1.53, "C12–C13": 1.54, "C12–O17": 1.41, "C12–O18": 1.41}, "bader_charge_e": -0.66, "bader_charges_e": {"C1": 0.32, "N5": -1.13, "C6": 0.3, "C10": 0.54, "C12": 1.03, "C13": 0.02, "O17": -1.07, "O18": -1.06}, "work_function_eV": {"clean": 5.02, "with_it": 3.28}, "d_band_centre_of_the_bonded_atoms_when_clean_eV": -2.44, "largest_move_of_a_slab_atom_Å": 0.16, "wavenumbers_cm-1": "46 57 83 98 114 152 157 177 195 216 222 272 344 360 369 445 458 504 557 646 750 801 850 864 906 1020 1044 1054 1073 1109 1122 1146 1185 1329 1346 1377 1385 1407 1418 1420 1423 1436 1444 1560 2848 2880 2942 2997 3001 3020 3022 3064 3083 3089", "poses_and_their_eV_above_it_on_the_structures_mesh": [["O to 2 Cu (×2)", 0.0], ["O to 2 Cu (×2)", 0.02], ["N to 1 Cu; C to 1 Cu; O to 2 Cu (×2)", 0.41], ["N to 1 Cu; C to 1 Cu; O to 1 Cu; O to 3 Cu", 0.43]], "structure_Å": "C1 0.00 0.00 3.58; H2 -1.04 -0.35 3.54; H3 0.58 -0.52 2.79; H4 0.45 -0.22 4.56; N5 0.05 1.44 3.32; C6 1.39 2.01 3.44; H7 2.03 1.56 2.65; H8 1.80 1.76 4.42; H9 1.36 3.09 3.27; C10 -0.96 2.03 2.73; H11 -1.88 1.45 2.65; C12 -1.06 3.51 2.35; C13 -1.18 4.40 3.60; H14 -2.08 4.14 4.18; H15 -0.29 4.33 4.24; H16 -1.28 5.44 3.24; O17 -2.25 3.60 1.61; O18 0.09 3.88 1.62; Cu(s) -2.98 4.92 0.13; Cu(s) -1.83 2.58 -0.06; Cu(s) -0.39 5.00 0.02; Cu(s) 0.79 2.69 0.06"}, "run_times": ["a search for a fragment's poses with the learned potential PET-MAD (82 atoms): 1,301 s on 16 vCPUs (Intel Xeon).", "relaxations with a learned potential, and not DFT (82 atoms): 33 s on one shared H100.", "rev-vdW-DF2 relaxation of a slab, 6 runs (64 to 82 atoms): 33 to 679 s each on 16 vCPUs (AMD EPYC, Intel Xeon).", "rev-vdW-DF2 single point on a slab, with a search for lower electronic states, 3 runs (64 to 82 atoms): 22 to 486 s each on 16 vCPUs (AMD EPYC).", "r²SCAN+rVV10 single point on a slab, with a search for lower electronic states, 2 runs (64 to 82 atoms): 210 to 412 s each on 16 vCPUs (AMD EPYC, Intel Xeon).", "optB88-vdW single point on a slab, with a search for lower electronic states, 2 runs (64 to 82 atoms): 71 to 73 s each on 16 vCPUs (AMD EPYC, Intel Xeon).", "RPBE single point on a slab, with a search for lower electronic states, 2 runs (64 to 82 atoms): 50 to 87 s each on 16 vCPUs (AMD EPYC).", "rev-vdW-DF2 force constants of an adsorbate by finite differences in the DFT code, 3 runs (82 atoms): 546 to 1,186 s each on 16 vCPUs (AMD EPYC, Intel Xeon)."]}